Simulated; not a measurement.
{"series": "3.17 guests per nm² at the asymmetric 35.4° boundary (1 -4 1)/(-11 -4 5) (Σ27) of Mo (bcc)", "what_changes": "the guest", "about": "These values are gathered from the members' own records, and the series may have further members that aren't given here. A pair of members is compared in the methods that have both. The methods disagree on it if two put it in opposite orders, each by more than any stated margin, and it's otherwise too close to tell if one is within that margin. Signs are counted likewise. A percentage is null where the mean size is within the margin. Agreement between methods doesn't show that they're right.", "quantities": [{"quantity": "the added specific resistance at 300 K, in fΩ m²", "methods_and_checks": ["Plane-wave DFT, of one flat boundary in a small repeat, which r²SCAN relaxed from learned potentials' proposals. Clean, it has about 0.94 fΩ m² in r²SCAN. A resistance is from the Landauer transmission, and leaves out the perfect crystals' ballistic one. We found no usable measurement of what a known amount of an impurity adds to a boundary's resistance. On elemental metals' clean boundaries this method missed its lab check, as in earlier studies, since real polycrystals resisted up to several times as much. These energies haven't been compared with measurements."], "members": [{"member": "C", "note": "The host has changed its form, which the added resistance includes. With the guests taken out again, r²SCAN relaxes it to 0.06 eV a repeat above the clean form, where it has 1.02 fΩ m² against the clean form's 0.944.", "r²SCAN": 0.112, "PBEsol": 0.101, "LAK": 0.122}, {"member": "O", "note": "The host has changed its form, which the added resistance includes. With the guests taken out again, r²SCAN relaxes it to 0.06 eV a repeat above the clean form, where it has 1.02 fΩ m² against the clean form's 0.944.", "r²SCAN": 0.126, "PBEsol": 0.111, "LAK": 0.146}], "agreement": {"margin": 0.01, "all methods": {"on_each_member's_sign": {"agree": 2, "disagree": 0}, "on_each_pair's_order": {"agree": 0, "disagree": 0, "too_close_to_tell": 1}}, "PBEsol against r²SCAN": {"on_each_member's_sign": {"agree": 2, "disagree": 0}, "on_each_pair's_order": {"agree": 0, "disagree": 0, "too_close_to_tell": 1}, "mean_difference": -0.013, "mean_absolute_difference_as_percent_of_the_mean_size": 10.9, "mean_absolute_difference_in_changes_between_members_as_percent_of_their_mean_size": 28.6}, "LAK against r²SCAN": {"on_each_member's_sign": {"agree": 2, "disagree": 0}, "on_each_pair's_order": {"agree": 1, "disagree": 0}, "mean_difference": 0.015, "mean_absolute_difference_as_percent_of_the_mean_size": 12.6, "mean_absolute_difference_in_changes_between_members_as_percent_of_their_mean_size": 71.4}}}, {"quantity": "the segregation energy from the bulk, in eV for each guest, which favours the boundary if negative", "methods_and_checks": ["Plane-wave DFT, of one flat boundary in a small repeat, which r²SCAN relaxed from learned potentials' proposals. Clean, it has about 0.94 fΩ m² in r²SCAN. A resistance is from the Landauer transmission, and leaves out the perfect crystals' ballistic one. We found no usable measurement of what a known amount of an impurity adds to a boundary's resistance. On elemental metals' clean boundaries this method missed its lab check, as in earlier studies, since real polycrystals resisted up to several times as much. These energies haven't been compared with measurements."], "members": [{"member": "C", "note": "The host has changed its form, which the added resistance includes. With the guests taken out again, r²SCAN relaxes it to 0.06 eV a repeat above the clean form, where it has 1.02 fΩ m² against the clean form's 0.944.", "r²SCAN": -2.41, "PBEsol": -2.4, "RPBE": -2.21}, {"member": "O", "note": "The host has changed its form, which the added resistance includes. With the guests taken out again, r²SCAN relaxes it to 0.06 eV a repeat above the clean form, where it has 1.02 fΩ m² against the clean form's 0.944.", "r²SCAN": -2.87, "PBEsol": -2.86, "RPBE": -2.77}], "agreement": {"margin": 0.1, "all methods": {"on_each_member's_sign": {"agree": 2, "disagree": 0}, "on_each_pair's_order": {"agree": 1, "disagree": 0}}, "PBEsol against r²SCAN": {"on_each_member's_sign": {"agree": 2, "disagree": 0}, "on_each_pair's_order": {"agree": 1, "disagree": 0}, "mean_difference": 0.01, "mean_absolute_difference_as_percent_of_the_mean_size": 0.4, "mean_absolute_difference_in_changes_between_members_as_percent_of_their_mean_size": 0.0}, "RPBE against r²SCAN": {"on_each_member's_sign": {"agree": 2, "disagree": 0}, "on_each_pair's_order": {"agree": 1, "disagree": 0}, "mean_difference": 0.15, "mean_absolute_difference_as_percent_of_the_mean_size": 5.7, "mean_absolute_difference_in_changes_between_members_as_percent_of_their_mean_size": 21.7}}}]}